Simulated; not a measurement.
{"formula": "Nb5VRu2", "space_group": "I4/mmm", "property": "relaxed structure and formation energy", "method": {"name": "r²SCAN", "program": "dft", "known_error": "On alloys and other crystals with few anions or none in our tests, it missed measured formation enthalpies by 0.05 eV per atom and volumes by 1.5% on average. Its competing phases and elements may have used any of our builds. Put on one zero, their energies agreed within 0.13 meV per atom in nine of ten, but about one magnetic run in fifty ended in another state."}, "notes": ["A learned potential took the relaxation's first steps, and DFT finished it. No distortion of lower symmetry was looked for, except any that an order of spins or orbitals brings, so the crystal may be unstable against one.", "The hull is built from a list of measured and predicted phases of these elements, in the same method. Most of those were relaxed by a learned potential and then loosely by DFT, which in a few left the potential's cell as it was.", "In our tests the cohesive energies of 22 transition metals missed by 0.4 eV per atom on average, and a compound carries its elements' errors in proportion.", "The states at the Fermi level are averaged over about 0.1 eV.", "A label such as Nb1 counts that element's sites, in the structure's order.", "The formation energy is relative to bcc Nb, bcc V and hcp Ru.", "Our list of phases has no other structure of this formula, so none was compared."], "structure": {"cell": {"a": 6.38, "c": 6.358}, "sites": [["Nb", "2a", 0, 0, 0], ["Nb", "8f", 0.25, 0.25, 0.25], ["V", "2b", 0, 0, 0.5], ["Ru", "4c", 0, 0.5, 0]], "relaxed_in": "r²SCAN", "before_relaxation": {"source": "a calculated one from the Alexandria database", "space_group": "I4/mmm", "cell": {"a": 6.42, "c": 6.403}, "sites": [["Nb", "2a", 0, 0, 0], ["Nb", "8f", 0.25, 0.25, 0.25], ["V", "2b", 0, 0, 0.5], ["Ru", "4c", 0, 0.5, 0]]}}, "values": {"formation_energy_eV_per_atom": -0.241, "energy_above_hull_meV_per_atom": 21, "cohesive_energy_eV_per_atom": 6.42, "band_gap_eV": 0.0, "states_at_fermi_level_per_eV_per_atom": 0.53, "unenhanced_sommerfeld_coefficient_mJ_per_K2_per_mol_of_atoms": 1.24, "density_g_per_cm3": 9.21, "volume_Å3_per_atom": 16.17, "magnetic_order": "none", "dimensions_of_bonding": 3, "is_polar": false, "nearest_neighbours_Å": {"Nb–Nb": 2.76, "Nb–Ru": 2.76, "Nb–V": 2.76}, "neighbours": {"Nb1": "8 Nb at 2.76 Å, 2 V at 3.18 Å and 4 Ru at 3.19 Å", "Nb2": "8 Nb (2 at 2.76, 2 at 3.18 and 4 at 3.19 Å), 2 V at 2.76 Å and 4 Ru at 2.76 Å", "V": "10 Nb (8 at 2.76 and 2 at 3.18 Å) and 4 Ru at 3.19 Å", "Ru": "10 Nb (8 at 2.76 and 2 at 3.19 Å), 2 Ru at 3.18 Å and 2 V at 3.19 Å"}, "lowest_mixture_of_other_formulas": [{"formula": "Nb3Ru", "space_group": "P4/mmm", "share_of_atoms": 0.808, "formation_energy_eV_per_atom": -0.247, "structure_is_from": "OQMD"}, {"formula": "V5Ru2", "space_group": "C2/m", "share_of_atoms": 0.135, "formation_energy_eV_per_atom": -0.361, "structure_is_by_analogy": true}, {"formula": "Nb2V3Ru", "space_group": "R-3m", "share_of_atoms": 0.058, "formation_energy_eV_per_atom": -0.246, "structure_is_by_analogy": true}], "energy_above_that_mixture_meV_per_atom": 21}, "notes_on_the_results": {"notes": ["Weak moments appear on a coarse mesh of k-points, but not on the finest."]}, "run_times": {"relaxation_and_ground_state": ["The learned potential PET-OMat, first guess at the structure, which DFT may not use (8 atoms): 10 s on 4 vCPUs (AMD EPYC).", "r²SCAN single point, 8 runs: from 7 s (8 atoms, 4×4×4 k-mesh, spin-polarised) to 63 s (16 atoms, 128 k-points, spin-polarised, light settings) on 4 vCPUs (AMD EPYC), summing to 2.5 min.", "r²SCAN single point, 2 runs (16 atoms, 128 k-points, spin-polarised, light settings): 23 to 35 s each on 16 vCPUs (AMD EPYC).", "r²SCAN relaxation, 2 runs (8 atoms, 256 k-points, spin-polarised, 4 steps): 9 to 14 s each on 16 vCPUs (AMD EPYC).", "r²SCAN single point with band energies (8 atoms, 7×7×7 k-mesh, bands at 163 k-points): 18 s on 4 vCPUs (AMD EPYC).", "Together these used 34 vCPU-minutes."]}}